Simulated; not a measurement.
{"formula": "Sc12In3Al", "space_group": "P4/mmm", "property": "magnetic moments under pressure", "method": {"name": "r²SCAN, from cells of slightly less and more volume with the shape and atoms relaxed, at 0 K", "program": "dft", "known_error": "In our tests of r²SCAN on three strongly magnetic metals, the net moment's fall with pressure was within 12% of the measured one in two of them, but three times too small in YFe₂, and in 29 crystals whose d ln m/d ln V was 1 or more, another meta-GGA found no magnetic order in half, and typically differed by a factor of two in the rest."}, "notes": ["The remaining notes are on the crystal's structure and ground state.", "r²SCAN can give a metal moments that are too large, or that the real one lacks, and can choose the wrong order."], "values": {"log_moment_slope_with_log_volume": 0.21, "hydrostatic_bulk_modulus_GPa": 65.7}, "structure": {"cell": {"a": 4.505, "c": 18.014}, "sites": [["Sc", "1a", 0, 0, 0], ["Sc", "1b", 0, 0, 0.5], ["Sc", "2g", 0, 0, 0.2516], ["Sc", "4i", 0, 0.5, 0.126], ["Sc", "4i", 0, 0.5, 0.3785], ["In", "1c", 0.5, 0.5, 0], ["In", "2h", 0.5, 0.5, 0.2518], ["Al", "1d", 0.5, 0.5, 0.5]], "relaxed_in": "r²SCAN", "starting_structure": "a calculated one from the Alexandria database"}, "ground_state": {"method": "r²SCAN", "program": "dft", "energy_above_hull_meV_per_atom": 23, "magnetic_order": "ferromagnetic"}, "notes_on_the_results": {"notes": ["With 2% less and more volume (steps of 0.02 in ln V), and the shape and atoms relaxed, in the same magnetic order, the pressure changes by +1.36 and −1.27 GPa, which is a bulk modulus of 65.7 GPa. Each 1% of volume changes a by 0.34% and c by 0.33%.", "The integral of the spin density's size, which is 0.52 μB per atom, changes by −0.44% when squeezed and by +0.41% when stretched, so d ln m/d ln V is 0.21. The net moment changes by −0.014 and +0.010 μB per formula unit."]}, "run_times": {"this_property": ["r²SCAN relaxation in a fixed cell, 5 runs (16 atoms, 256 k-points, spin-polarised): from 20 s (1 step) to 48 s (3 steps) on 16 vCPUs, summing to 2.9 min."]}}